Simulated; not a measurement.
{"formula": "CsTi2(PO3F)2(PO4)F2", "space_group": "P2/c", "property": "effective masses", "method": {"name": "r²SCAN without spin–orbit coupling or phonons, as the bare bands' conductivity masses, averaged over each edge's carriers at 300 K", "program": "The DFT code and BoltzTraP2 26.3.1"}, "notes": ["A carrier's mass is the harmonic mean over directions.", "The distance to the next band is the least at one k-point, among the states within 0.1 eV of the edge.", "Values are capped at 50 mₑ. A heavier mass is only rough, and the interpolation's noise can make it far too light.", "Coordinates of k are in the reciprocal axes of the conventional cell.", "The remaining notes are on the crystal's structure and ground state.", "In a wide-gap oxide of Ti, V, Nb, Ta, Mo or W, the gap in r²SCAN is typically 0 to 15% below the measured edge of absorption, by our tests."], "caution": "Some of these results are doubtful; see the notes after them.", "structure": {"cell": {"a": 8.579, "b": 8.425, "c": 8.795, "beta": 93.87}, "sites": [["Cs", "2e", 0, 0.1001, 0.25], ["Ti", "4g", 0.3403, 0.2451, 0.9618], ["P", "2f", 0.5, 0.0404, 0.25], ["P", "4g", 0.3057, 0.3929, 0.5996], ["O", "4g", 0.2702, 0.4345, 0.0654], ["O", "4g", 0.3068, 0.3586, 0.7677], ["O", "4g", 0.4073, 0.0616, 0.8556], ["O", "4g", 0.3818, 0.1435, 0.1561], ["O", "4g", 0.4434, 0.3284, 0.5218], ["F", "4g", 0.1404, 0.1682, 0.9486], ["F", "4g", 0.1623, 0.3001, 0.5257]], "relaxed_in": "r²SCAN", "starting_structure": "a calculated one from the Materials Project"}, "values": {"electron_mass_mₑ": 7.8, "electron_masses_by_direction_mₑ": {"along b": 5.0, "along c": 5.5, "normal to the bc plane": "over 50"}, "electron_density_of_states_mass_mₑ": 7.4, "effective_density_of_conduction_states_at_300_K_per_cm3": 5e+20, "conduction_bottom_at": "Γ", "distance_to_the_next_conduction_band_eV": 0.0, "hole_mass_mₑ": 4.1, "hole_masses_by_direction_mₑ": {"along c": 2.2, "along b": 3.5, "normal to the bc plane": "over 50"}, "hole_density_of_states_mass_mₑ": 5.5, "effective_density_of_valence_states_at_300_K_per_cm3": 3.2e+20, "valence_top_at": "zone-boundary point k = (0.5, 0, 0)", "distance_to_the_next_valence_band_eV": 0.02}, "ground_state": {"method": "r²SCAN", "program": "dft", "energy_above_hull_meV_per_atom": 0, "magnetic_order": "none"}, "notes_on_the_results": {"notes": ["Electrons, whose edge lies at Γ: 5.05 mₑ along b, 5.48 along c and 330 normal to the bc plane, with a harmonic mean of 7.82. Their density-of-states mass, with all bands and valleys, is 7.38 mₑ. At the edge's own wavevector, the next band lies 0.06 eV higher. Among the states within 0.1 eV of the edge, that vertical distance falls to zero.", "The valence band comes within 0.02 eV of its top at Γ too.", "Holes, whose edge lies at the zone-boundary point k = (0.5, 0, 0): 2.22 mₑ along c, 3.50 along b and over 2800 normal to the bc plane, with a harmonic mean of 4.07. Their band comes within 0.02 eV of that edge at Γ, where the gap counts as direct. Their density-of-states mass, with all bands and valleys, is 5.46 mₑ. At the edge's own wavevector, the next band lies 0.29 eV lower. Among the states within 0.1 eV of the edge, that vertical distance falls to about 0.02 eV."], "on_the_method": {"known_error": "We have no test on bands as narrow as its electrons' and holes', whose masses depend strongly on the functional, and whose real carriers often hop as small polarons."}}, "run_times": {"this_property": ["r²SCAN single point with band energies, 5 runs (40 atoms, 3×3×3 k-mesh): from 27 s (bands at 32 k-points) to 86 s (bands at 320 k-points) on 16 vCPUs (AMD EPYC), summing to 4.7 min.", "BoltzTraP2, band interpolation and Boltzmann transport (40 atoms, 18 bands, 312 irreducible k-points): 5 s on 4 vCPUs (AMD EPYC).", "Together these used 75 vCPU-minutes."]}}